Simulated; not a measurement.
{"series": "added S, on bare Ag(100)", "what_changes": "the coverage", "about": "These values are gathered from the members' own records, and the series may have further members that aren't given here. A pair of members is compared in the methods that have both. The methods disagree on it if two put it in opposite orders, each by more than any stated margin, and it's otherwise too close to tell if one is within that margin. Signs are counted likewise. A percentage is null where the mean size is within the margin. Agreement between methods doesn't show that they're right.", "quantities": [{"quantity": "the mean energy of 1/2 S₂(g) → S(surface), in eV", "methods_and_checks": ["r²SCAN+rVV10, on the lowest structures that a search on learned potentials and DFT's relaxations found. A mean or a change counts from the starting surface. RPBE and rev-vdW-DF2 are single points on the r²SCAN+rVV10 structures and lattice, and of those only rev-vdW-DF2 has dispersion. The cell keeps the untreated lattice, so a modified layer can be strained. Energies have no zero-point, thermal or spin–orbit terms, and none is a barrier. Against measurements, r²SCAN+rVV10 overbound atoms on metals by a mean 12% of their bonds (28% for halogens), where RPBE erred by 5%, and its shifts of levels were off by 38%. Both missed our marks."], "members": [{"member": "0.8 per nm², or 1/16 for each (1×1) cell of the unreconstructed face", "note": "The added atoms lie on the surface, and break none of its back bonds.", "r²SCAN+rVV10": -1.89, "RPBE": -1.08, "rev-vdW-DF2": -1.6}, {"member": "3.0 per nm², or 1/4 for each (1×1) cell of the unreconstructed face", "note": "The added atoms lie on the surface, and break none of its back bonds.", "r²SCAN+rVV10": -1.91, "RPBE": -1.15, "rev-vdW-DF2": -1.65}, {"member": "6.0 per nm², or 1/2 for each (1×1) cell of the unreconstructed face", "note": "Back bonds broken in the cell: 26. Added atoms that lie beneath a neighbour: 2. Atoms other than H, N, O, S and halogens that lie over 1.2 Å from the starting places that they best match: 5 Ag (up to 5.0 Å; 3 lifted by over 1.5 Å, and at most 2.2). New bonds among the surface's own atoms: 6 Ag–Ag.", "r²SCAN+rVV10": -1.5, "RPBE": -0.88, "rev-vdW-DF2": -1.31}, {"member": "9.0 per nm², or 3/4 for each (1×1) cell of the unreconstructed face", "note": "Back bonds broken in the cell: 54. Added atoms that lie beneath a neighbour: 4. Atoms other than H, N, O, S and halogens that lie over 1.2 Å from the starting places that they best match: 10 Ag (up to 5.8 Å; 10 lifted by over 1.5 Å, and at most 4.1). With so many moved, another matching of the atoms could give far fewer broken and new bonds. New bonds among the surface's own atoms: 14 Ag–Ag.", "r²SCAN+rVV10": -1.31, "RPBE": -0.71, "rev-vdW-DF2": -1.14}, {"member": "12.0 per nm², or 1 for each (1×1) cell of the unreconstructed face", "note": "Back bonds broken in the cell: 73. Added atoms that lie beneath a neighbour: 11. Atoms other than H, N, O, S and halogens that lie over 1.2 Å from the starting places that they best match: 18 Ag (up to 3.6 Å; 14 lifted by over 1.5 Å, and at most 3.5). With so many moved, another matching of the atoms could give far fewer broken and new bonds. New bonds among the surface's own atoms: 11 Ag–Ag.", "r²SCAN+rVV10": -1.23, "RPBE": -0.7, "rev-vdW-DF2": -1.08}, {"member": "18.1 per nm², or 3/2 for each (1×1) cell of the unreconstructed face", "note": "Back bonds broken in the cell: 125. Added atoms that lie beneath a neighbour: 16. Atoms other than H, N, O, S and halogens that lie over 1.2 Å from the starting places that they best match: 34 Ag (up to 4.5 Å; 32 lifted by over 1.5 Å, and at most 4.2). With so many moved, another matching of the atoms could give far fewer broken and new bonds. New bonds among the surface's own atoms: 13 Ag–Ag. Its own record lists a doubt.", "r²SCAN+rVV10": -1.12, "RPBE": -0.61, "rev-vdW-DF2": -0.97}], "agreement": {"margin": 0.03, "all methods": {"on_each_member's_sign": {"agree": 6, "disagree": 0}, "on_each_pair's_order": {"agree": 13, "disagree": 0, "too_close_to_tell": 2}}, "RPBE against r²SCAN+rVV10": {"on_each_member's_sign": {"agree": 6, "disagree": 0}, "on_each_pair's_order": {"agree": 13, "disagree": 0, "too_close_to_tell": 2}, "mean_difference": 0.638, "mean_absolute_difference_as_percent_of_the_mean_size": 42.7, "mean_absolute_difference_in_changes_between_members_as_percent_of_their_mean_size": 36.1}, "rev-vdW-DF2 against r²SCAN+rVV10": {"on_each_member's_sign": {"agree": 6, "disagree": 0}, "on_each_pair's_order": {"agree": 14, "disagree": 0, "too_close_to_tell": 1}, "mean_difference": 0.202, "mean_absolute_difference_as_percent_of_the_mean_size": 13.5, "mean_absolute_difference_in_changes_between_members_as_percent_of_their_mean_size": 17.2}}}, {"quantity": "the change of the work function, in eV", "methods_and_checks": [{"for": ["0.8 per nm², or 1/16 for each (1×1) cell of the unreconstructed face", "3.0 per nm², or 1/4 for each (1×1) cell of the unreconstructed face"], "about": "r²SCAN+rVV10, on the lowest structures that a search on learned potentials and DFT's relaxations found. A mean or a change counts from the starting surface. RPBE and rev-vdW-DF2 are single points on the r²SCAN+rVV10 structures and lattice, and of those only rev-vdW-DF2 has dispersion. The cell keeps the untreated lattice, so a modified layer can be strained. Energies have no zero-point, thermal or spin–orbit terms, and none is a barrier. Against measurements, r²SCAN+rVV10 overbound atoms on metals by a mean 12% of their bonds (28% for halogens), where RPBE erred by 5%, and its shifts of levels were off by 38%. Both missed our marks."}, {"for": ["6.0 per nm², or 1/2 for each (1×1) cell of the unreconstructed face", "9.0 per nm², or 3/4 for each (1×1) cell of the unreconstructed face", "12.0 per nm², or 1 for each (1×1) cell of the unreconstructed face", "18.1 per nm², or 3/2 for each (1×1) cell of the unreconstructed face"], "about": "r²SCAN+rVV10, on the lowest structures that a search on learned potentials and DFT's relaxations found. A mean or a change counts from the starting surface. RPBE and rev-vdW-DF2 are single points on the r²SCAN+rVV10 structures and lattice, and of those only rev-vdW-DF2 has dispersion. The cell keeps the untreated lattice, so a modified layer can be strained. Energies have no zero-point, thermal or spin–orbit terms, and none is a barrier. Against measurements, r²SCAN+rVV10 overbound atoms on metals by a mean 12% of their bonds (28% for halogens), where RPBE erred by 5%, and its shifts of levels were off by 38%. Both missed our marks. A rebuilt layer's shift of levels depends on the structure that its search ended in, which all the methods share. In 76 such layers a second search moved it by a mean 22% (0.24 eV) in r²SCAN+rVV10, and by up to 2 eV, with a change of sign. It moved 78 plain overlayers' shifts by a mean 4%, and seven of those by 0.05 to 0.5 eV."}], "members": [{"member": "0.8 per nm², or 1/16 for each (1×1) cell of the unreconstructed face", "r²SCAN+rVV10": 0.28, "RPBE": 0.27, "rev-vdW-DF2": 0.24}, {"member": "3.0 per nm², or 1/4 for each (1×1) cell of the unreconstructed face", "r²SCAN+rVV10": 1.06, "RPBE": 1.02, "rev-vdW-DF2": 0.89}, {"member": "6.0 per nm², or 1/2 for each (1×1) cell of the unreconstructed face", "r²SCAN+rVV10": 0.75, "RPBE": 0.72, "rev-vdW-DF2": 0.62}, {"member": "9.0 per nm², or 3/4 for each (1×1) cell of the unreconstructed face", "r²SCAN+rVV10": 0.85, "RPBE": 0.79, "rev-vdW-DF2": 0.7}, {"member": "12.0 per nm², or 1 for each (1×1) cell of the unreconstructed face", "r²SCAN+rVV10": 1.21, "RPBE": 1.11, "rev-vdW-DF2": 0.98}, {"member": "18.1 per nm², or 3/2 for each (1×1) cell of the unreconstructed face", "note": "Its own record lists a doubt.", "r²SCAN+rVV10": 0.98, "RPBE": 0.87, "rev-vdW-DF2": 0.76}], "agreement": {"margin": 0.03, "all methods": {"on_each_member's_sign": {"agree": 6, "disagree": 0}, "on_each_pair's_order": {"agree": 15, "disagree": 0}}, "RPBE against r²SCAN+rVV10": {"on_each_member's_sign": {"agree": 6, "disagree": 0}, "on_each_pair's_order": {"agree": 15, "disagree": 0}, "mean_difference": -0.0583, "mean_absolute_difference_as_percent_of_the_mean_size": 6.8, "mean_absolute_difference_in_changes_between_members_as_percent_of_their_mean_size": 12.8}, "rev-vdW-DF2 against r²SCAN+rVV10": {"on_each_member's_sign": {"agree": 6, "disagree": 0}, "on_each_pair's_order": {"agree": 15, "disagree": 0}, "mean_difference": -0.157, "mean_absolute_difference_as_percent_of_the_mean_size": 18.3, "mean_absolute_difference_in_changes_between_members_as_percent_of_their_mean_size": 21.7}}}, {"quantity": "the energy to take off Ag(g), in eV", "methods_and_checks": ["r²SCAN+rVV10. Each value is one local removal from the lowest structure that a search found, with ligands from within 5 Å. What stays behind was only relaxed, so a value is an upper bound, and can jump by several eV between members with the atom that was within reach and how well its hole heals. All the methods share those structures, so their agreement doesn't make such a jump a trend in etching. None has been checked against a measurement. RPBE and rev-vdW-DF2 are single points on the r²SCAN+rVV10 structures and lattice, and of those only rev-vdW-DF2 has dispersion. The cell keeps the untreated lattice, so a modified layer can be strained. Energies have no zero-point, thermal or spin–orbit terms, and none is a barrier."], "members": [{"member": "0.8 per nm², or 1/16 for each (1×1) cell of the unreconstructed face", "note": "Bonds cut: 8 Ag–Ag and 1 Ag–S.", "r²SCAN+rVV10": 3.84, "RPBE": 2.46, "rev-vdW-DF2": 3.36}, {"member": "3.0 per nm², or 1/4 for each (1×1) cell of the unreconstructed face", "note": "Bonds cut: 8 Ag–Ag and 1 Ag–S.", "r²SCAN+rVV10": 3.88, "RPBE": 2.44, "rev-vdW-DF2": 3.38}, {"member": "6.0 per nm², or 1/2 for each (1×1) cell of the unreconstructed face", "note": "Bonds cut: 2 Ag–Ag and 2 Ag–S.", "r²SCAN+rVV10": 3.29, "RPBE": 2.15, "rev-vdW-DF2": 2.89}, {"member": "9.0 per nm², or 3/4 for each (1×1) cell of the unreconstructed face", "note": "Bonds cut: 4 Ag–Ag and 2 Ag–S.", "r²SCAN+rVV10": 3.34, "RPBE": 2.31, "rev-vdW-DF2": 3.0}, {"member": "12.0 per nm², or 1 for each (1×1) cell of the unreconstructed face", "note": "Bonds cut: 7 Ag–Ag and 2 Ag–S.", "r²SCAN+rVV10": 3.46, "RPBE": 1.82, "rev-vdW-DF2": 3.03}, {"member": "18.1 per nm², or 3/2 for each (1×1) cell of the unreconstructed face", "note": "Bonds cut: 2 Ag–S and 5 Ag–Ag. Its own record lists a doubt.", "r²SCAN+rVV10": 3.55, "RPBE": 2.09, "rev-vdW-DF2": 2.96}], "agreement": {"margin": 0.03, "all methods": {"on_each_member's_sign": {"agree": 6, "disagree": 0}, "on_each_pair's_order": {"agree": 9, "disagree": 5, "too_close_to_tell": 1}}, "RPBE against r²SCAN+rVV10": {"on_each_member's_sign": {"agree": 6, "disagree": 0}, "on_each_pair's_order": {"agree": 10, "disagree": 4, "too_close_to_tell": 1}, "mean_difference": -1.35, "mean_absolute_difference_as_percent_of_the_mean_size": 37.9, "mean_absolute_difference_in_changes_between_members_as_percent_of_their_mean_size": 89.6}, "rev-vdW-DF2 against r²SCAN+rVV10": {"on_each_member's_sign": {"agree": 6, "disagree": 0}, "on_each_pair's_order": {"agree": 11, "disagree": 2, "too_close_to_tell": 2}, "mean_difference": -0.457, "mean_absolute_difference_as_percent_of_the_mean_size": 12.8, "mean_absolute_difference_in_changes_between_members_as_percent_of_their_mean_size": 35.2}}}]}